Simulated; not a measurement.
{"formula": "YNb6Sn6", "space_group": "P6/mmm", "property": "Mössbauer parameters", "of": {"nucleus": "119Sn"}, "method": {"name": "r²SCAN", "program": "dft", "known_error": "In our tests its isomer shifts missed 27 measured ones by 0.12 mm/s on average, and its splittings were typically a quarter off, and too large for tin(II)."}, "notes": ["The parameters are for atoms at rest. Velocities are for the γ ray of 23.87 keV. The splitting has the sign of eQVzz, for the excited level's tabulated quadrupole moment Q of −132 mb (Stone, IAEA, INDC(NDS)-0833, 2021). A site's number counts its element's sites in the structure's order.", "The isomer shift is against CaSnO₃ or SnO₂, from the density at the nucleus by a straight line that is fitted to the measured shifts of 27 sites. How well it ranks similar crystals hasn't been tested.", "Spin–orbit coupling is left out, which can move the gradients at and beside Sn. In our tests it moved some heavy elements' by next to nothing, and Bi's in Bi₂Se₃ by over half."], "values": {"sites": {"Sn1": {"isomer_shift_mm_per_s": 1.72, "quadrupole_splitting_mm_per_s": 1.64, "Vzz_1e21_V_per_m2": -19.8, "asymmetry": 0, "Vzz_axis": "along c"}, "Sn2": {"isomer_shift_mm_per_s": 1.92, "quadrupole_splitting_mm_per_s": 2.13, "Vzz_1e21_V_per_m2": -25.6, "asymmetry": 0, "Vzz_axis": "along c"}, "Sn3": {"isomer_shift_mm_per_s": 1.76, "quadrupole_splitting_mm_per_s": -1.52, "Vzz_1e21_V_per_m2": 18.3, "asymmetry": 0, "Vzz_axis": "along c (towards a neighbouring Y)"}}, "mean_isomer_shift_mm_per_s": 1.8}, "structure": {"cell": {"a": 5.779, "c": 9.613}, "sites": [["Y", "1a", 0, 0, 0], ["Nb", "6i", 0.5, 0, 0.2496], ["Sn", "2c", "1/3", "2/3", 0], ["Sn", "2d", "1/3", "2/3", 0.5], ["Sn", "2e", 0, 0, 0.3252]], "relaxed_in": "r²SCAN", "starting_structure": "a measured one from the Crystallography Open Database"}, "ground_state": {"method": "r²SCAN", "program": "dft", "energy_above_hull_meV_per_atom": 0, "magnetic_order": "none"}, "notes_on_the_results": {"notes": ["By Löwdin's projections, Sn1's valence shell holds 1.28 s and 2.94 p electrons, of which the p orbital along the axis of Vzz holds 1.09 electrons, and the two across it 0.92 each on average; Sn2's valence shell holds 1.35 s and 2.69 p electrons, of which the p orbital along the axis of Vzz holds 1.07 electrons, and the two across it 0.81 each on average; Sn3's valence shell holds 1.34 s and 2.87 p electrons, of which the p orbital along the axis of Vzz holds 0.84 electrons, and the two across it 1.01 each on average. These counts move charge from anions to cations, so they compare only between sites with like neighbours, and to about 0.03 electron. In our tests such counts followed large changes of a gradient, but not always those of about 10%. In a few test crystals an s electron was worth about +3.6 mm/s of shift, and a p electron −0.4."]}, "run_times": {"this_property": ["r²SCAN single point with electric field gradients (13 atoms, 847 k-points): 6 s on 16 vCPUs (AMD EPYC).", "r²SCAN single point with electric field gradients (13 atoms, 405 k-points): 14 s on 4 vCPUs (AMD EPYC).", "r²SCAN single point (13 atoms, 405 k-points): 20 s on 4 vCPUs (AMD EPYC).", "Together these used 3.9 vCPU-minutes."]}}